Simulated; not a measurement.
{"title": "H₂O breaking the last Si–Si back bond of (*Si)Si(OH)₃, with NH₃ as the proton's relay, on Si(100)-(2×1), with one H on each dimer atom (after 2 H₂O)", "sort": "cleavage of the last back bond", "process": "chemical etching, by neutral molecules or atoms in a vacuum, with no ions, light or solvent", "equation": "(*Si)Si(OH)₃ + H₂O(g) + NH₃(g) → *SiH + NH₃(g) + Si(OH)₄(g)", "notation": "A star marks an atom that is bound to the rest of the solid, a dot a dangling bond, and (g) one molecule or atom in the gas.", "surface": "Si(100)-(2×1), with one H on each dimer atom. On the reacting Si atom, OH took the place of H. The surface had already been through (*Si)₂(*SiH)Si(OH) + H₂O(g) → (*Si)₂Si(OH)₂ + *SiH₂. Then came (*Si)₂Si(OH)₂ + H₂O(g) → (*Si)Si(OH)₃ + *SiH. Each earlier step gave the lowest such product that a search found, whatever its barrier.", "molecules": ["H₂O, water", "NH₃, ammonia"], "series": [{"series": "A molecule breaks one of a surface atom's bonds (the etchant: H₂O; the surface: Si(100)-(2×1), with one H on each dimer atom; the site: 1; the bond: to *Si (a back bond); the atom's end groups: (OH)₃; the atom's bonds to the solid: 1; the earlier steps: 2 × H₂O)", "what_changes": "the proton's relay", "here": "NH₃"}, {"series": "A molecule breaks one of a surface atom's bonds (the etchant: H₂O; the proton's relay: NH₃; the atom's end groups: (OH)₃; the atom's bonds to the solid: 1; the earlier steps: 2 × H₂O; the kind of bond: one to the solid)", "what_changes": "the surface and its site", "here": "Si(100)-(2×1), with one H on each dimer atom; site 1; (*Si)Si(OH)₃; bond to *Si (a back bond)"}, {"series": "A molecule breaks one of a surface atom's bonds (the etchant: H₂O; the proton's relay: NH₃; the surface: Si(100)-(2×1), with one H on each dimer atom; the site: 1; the atom's end groups at first: (OH); the kind of bond: one to the solid; the earlier steps' gas: H₂O)", "what_changes": "the number of earlier steps on that atom, and where an atom has unlike bonds the one that breaks", "here": "2, (*Si)Si(OH)₃, bond to *Si (a back bond)"}], "method": {"slab": "The slab was cut from the bulk crystal, with 7 atomic layers and an H-capped back. The lowest 2 layers and their H are held. For this record DFT relaxed all but the 32 held atoms of the slab's 87 (Si₅₆H₂₈O₃), in a periodic cell of 10.87 by 10.87 Å at 90° (1.18 nm²) that is 27.5 Å high.", "dft": "Plane-wave PAW DFT, with a cutoff of 540 eV (around which the plane waves fade out), a 2×2 mesh of k-points shifted from Γ by 0.5 and 0.5 of a step, Gaussian smearing of 0.01 eV and a dipole correction. Each gas is one molecule in a box, at the same cutoff. Structures were converged on r²SCAN+rVV10's own forces, to 0.03 eV/Å unless a doubt says otherwise, by our optimiser, in which a learned potential only chooses the next point. Each energy is then a single point with a search for lower electronic states, magnetic ones included. The values in HSE06-D3(BJ), rev-vdW-DF2, RPBE and ωB97M-V are such single points on r²SCAN+rVV10's structures, and not those methods' own minima or saddles. RPBE has no dispersion term, so can put a state that dispersion binds, as it does a large adsorbed molecule, far too high.", "search": "Paths were searched with the potential PET-MAD (PET-MAD-S 1.6, learned from r²SCAN without spin), with D3(BJ) added. From 1 choice of reacting atoms it relaxed 247 poses with the bonds half made, tried to climb from 32 of them to saddles, and drove the bonds from 16 other starts, and found 20 paths, repeats included. 6 of the lowest paths were then tried in DFT. The record gives one that runs downhill from the gas if there is one, and otherwise the lowest, preferring those without side reactions. Each saddle has a negative curvature in DFT, and was followed down on both sides. A lower path, or another reaction altogether, may exist. Any barrier between the gas and the path's start wasn't searched for in DFT. Beside those counts, a second search from 40 new starts, with another learned potential, offered DFT two further paths. The lowest product was also sought by a second search, from new starts. Adsorbed forms were then sought again, by 238 relaxations on PET-MAD, this time also keeping those in which a proton passes to a base. DFT relaxed none of the new forms.", "clusters": "A value “on a cluster” is the slab's in ωB97M-V, plus the named method's less ωB97M-V's on H17NO4Si5, which is cut from each structure around the reacting atoms, with H on its 8 cut bonds. A gas is its own cluster. Those runs are the DFT code's, all-electron and scalar-relativistic, with the functionals in x2c-TZVPPall with added diffuse functions, and with no counterpoise correction. CCSD(T) is on restricted Hartree–Fock orbitals, with a frozen core and frozen natural orbitals, in x2c-TZVPPall, and MP2 adds the step to x2c-QZVPPall with diffuse functions, without extrapolating. Whatever the cluster leaves out, such as most of a molecule's binding by dispersion, stays the hybrid's. As a test of the cut, the change from r²SCAN+rVV10 to ωB97M-V in the barrier differs by 0.03 eV between cluster and slab, or 5% of that value.", "zero_point_terms": "They are harmonic, from the vibrations of 19 atoms at and around the reacting bonds, with all the others held.", "warnings": "The optimiser's points go through the program's interface for dynamics, which can warn of a trajectory's energy whenever the search jumps to an unrelated structure. A real change of electronic state at a given structure shows against its single point, and is then listed as a doubt."}, "known_errors": ["Where 17 saddles from the same search were set against experiments, mostly for small molecules on silicon and metals, r²SCAN+rVV10's energy from the gas was off by 0.38 eV on average (70% of their mean size), and too low in 16. Against seven measured activation energies of eliminations from silanes, halodisilanes and germanes in the gas, r²SCAN+rVV10 with zero-point terms was off by 0.18 eV on average (8%), and missed our mark on the changes between like reactions (0.28 eV off, or about 100% of their mean size). On those molecules ωB97M-V (7%) and CCSD(T) (5%) met our marks. The highest step of one atom's removal didn't predict the measured activation energies of eight whole etches of Si and SiO₂, and missed our mark. Three of those, all by halogens or their atoms, had a stage for which no path to a stable product was found, and the other five were off by 0.8 eV on average (about 80%).", "In a random 44 steps with a whole barrier, a harder search from another seed moved that by a mean 0.04 eV (3%), and lowered no highest saddle by over 0.05 eV, but in two it found only a barrier 0.3 or 0.5 eV (5 or 48%) higher. Of eight with a partial or stray path, it lowered one by 1.05 eV (75% of those barriers' mean). Of 11 with no barrier, it gave a saddle in one. ", "Energies are electronic ones, extrapolated to no smearing, with no zero-point, thermal or entropy terms and no spin–orbit coupling. They hold for this slab and coverage, and the slab's size wasn't varied for this case.", "A lower adsorbed form may still lie nearby. ", "A surface that earlier steps prepared may not be in its lowest form. ", "The earlier steps leave the group in a pit, where its neighbours' new atoms can press on it, and its leaving relieves that strain. "], "doubts": ["This is the flat monohydride, whereas a wafer that was last cleaned in HF is rougher and richer in H."], "reacting_bonds": {"mechanism_searched": "The reacting Si atom gains OH, and the Si atom from which it parts gains H. The proton goes by way of NH₃, which takes it and gives up one of its own.", "site_and_mechanism": "by a relay", "bonds_to_form": ["Si49–O88", "N91–H89", "Si48–H92"], "bonds_to_break": ["O88–H89", "N91–H92", "Si49–Si48"]}, "outcome": "Two saddles were found on the path. The step's largest rise is from the path's end to the products apart.", "values": [{"quantity": "barrier", "definition": "The energy of saddle 1 less that of the adsorbed complex. It's the path's largest rise from a minimum to a later saddle. The path itself starts 0.12 eV above the latter, and no barrier between those two was calculated.", "eV": {"r²SCAN+rVV10": 0.53, "CCSD(T) on a cluster": 0.71, "HSE06-D3(BJ)": 0.66, "rev-vdW-DF2": 0.65, "RPBE": 0.92, "ωB97M-V": 0.63}, "agreement": "The slab's 4 methods with dispersion span 0.13 eV, or 25% of r²SCAN+rVV10's value.", "zero_point_term_to_add_eV": {"r²SCAN+rVV10": -0.02}}, {"quantity": "saddle's energy from the gas", "definition": "The energy of saddle 1 less that of the reactants apart. It's negative where the saddle lies below the gas's level.", "eV": {"r²SCAN+rVV10": -0.47, "CCSD(T) on a cluster": -0.21, "HSE06-D3(BJ)": -0.33, "rev-vdW-DF2": -0.34, "RPBE": 0.47, "ωB97M-V": -0.29}, "agreement": "The slab's 4 methods with dispersion agree on the sign, and span 0.18 eV, or 38% of r²SCAN+rVV10's value. RPBE, without dispersion, has the opposite sign to r²SCAN+rVV10.", "zero_point_term_to_add_eV": {"r²SCAN+rVV10": 0.17}}, {"quantity": "reverse barrier", "definition": "The energy of saddle 1 less that of the path's end. It's the largest such rise on the way back from the path's end.", "eV": {"r²SCAN+rVV10": 1.29, "CCSD(T) on a cluster": 1.59, "HSE06-D3(BJ)": 1.25, "rev-vdW-DF2": 1.26, "RPBE": 1.8, "ωB97M-V": 1.51}, "agreement": "The slab's 4 methods with dispersion span 0.26 eV, or 20% of r²SCAN+rVV10's value.", "zero_point_term_to_add_eV": {"r²SCAN+rVV10": 0.1}}, {"quantity": "largest rise", "definition": "Each method's own largest rise from one state to a later one, between the reactants and the products, among the states that it calculated. In r²SCAN+rVV10 it's from the path's end to the products apart.", "eV": {"r²SCAN+rVV10": 0.66, "CCSD(T) on a cluster": 0.71, "HSE06-D3(BJ)": 0.7, "rev-vdW-DF2": 0.65, "RPBE": 0.92, "ωB97M-V": 0.71}, "agreement": "The slab's 4 methods with dispersion span 0.06 eV, or 9% of r²SCAN+rVV10's value.", "zero_point_term_to_add_eV": {"r²SCAN+rVV10": -0.08}}, {"quantity": "adsorption energy", "definition": "The energy of the adsorbed complex less that of the reactants apart. It's negative where the gas binds, before it reacts. Only places near the reacting sites were searched.", "eV": {"r²SCAN+rVV10": -1.0, "CCSD(T) on a cluster": -0.92, "HSE06-D3(BJ)": -0.99, "rev-vdW-DF2": -0.99, "RPBE": -0.45, "ωB97M-V": -0.92}, "agreement": "The slab's 4 methods with dispersion agree on the sign, and span 0.08 eV, or 8% of r²SCAN+rVV10's value. RPBE, without dispersion, has the same sign as r²SCAN+rVV10.", "zero_point_term_to_add_eV": {"r²SCAN+rVV10": 0.19}}, {"quantity": "reaction energy", "definition": "The energy of the products apart less that of the reactants apart. It's negative where the step releases energy. The surface after was relaxed from this path's end, and may not be in its lowest form.", "eV": {"r²SCAN+rVV10": -1.1, "CCSD(T) on a cluster": -1.1, "HSE06-D3(BJ)": -0.88, "rev-vdW-DF2": -0.99, "RPBE": -1.63, "ωB97M-V": -1.09}, "agreement": "The slab's 4 methods with dispersion agree on the sign, and span 0.22 eV, or 20% of r²SCAN+rVV10's value. RPBE, without dispersion, has the same sign as r²SCAN+rVV10.", "zero_point_term_to_add_eV": {"r²SCAN+rVV10": -0.01}}, {"quantity": "reaction energy before anything leaves", "definition": "The energy of the path's end less that of the reactants apart.", "eV": {"r²SCAN+rVV10": -1.76, "CCSD(T) on a cluster": -1.8, "HSE06-D3(BJ)": -1.58, "rev-vdW-DF2": -1.59, "RPBE": -1.34, "ωB97M-V": -1.8}, "agreement": "The slab's 4 methods with dispersion agree on the sign, and span 0.22 eV, or 12% of r²SCAN+rVV10's value. RPBE, without dispersion, has the same sign as r²SCAN+rVV10.", "zero_point_term_to_add_eV": {"r²SCAN+rVV10": 0.07}}, {"quantity": "desorption energy of what leaves", "definition": "The energy of the products apart less that of the path's end. It includes the surface's relaxation afterwards, and no barrier to it was searched for.", "eV": {"r²SCAN+rVV10": 0.66, "CCSD(T) on a cluster": 0.7, "HSE06-D3(BJ)": 0.7, "rev-vdW-DF2": 0.6, "RPBE": -0.29, "ωB97M-V": 0.71}, "agreement": "The slab's 4 methods with dispersion agree on the sign, and span 0.11 eV, or 17% of r²SCAN+rVV10's value. RPBE, without dispersion, has the opposite sign to r²SCAN+rVV10.", "zero_point_term_to_add_eV": {"r²SCAN+rVV10": -0.08}}], "rate_constants": {"about": "log₁₀ of rates in s⁻¹ over one saddle at one site, by harmonic transition-state theory. Each takes its method's energies, and r²SCAN+rVV10's quantum vibrations of the atoms that the zero-point terms cover, with those under 50 cm⁻¹ raised to that. The spread is that of the methods with dispersion. It isn't the whole error, since tunnelling, other paths, anharmonic motion and the other atoms' entropy are left out. None is given where a barrier is too low for the theory, or from a molecule that the method binds by under 3kT. They haven't been checked against measurements, and aren't rates of growth or etching.", "tables": [{"of": "From the adsorbed complex over saddle 1. The molecule can desorb instead, so this doesn't rank gases by how readily they react. Another stretch of the step rises by more than this barrier, so the whole step can be slower.", "rates": [{"celsius": 25, "log10_per_second": {"r²SCAN+rVV10": 3.1, "CCSD(T) on a cluster": 0.1, "HSE06-D3(BJ)": 0.8, "rev-vdW-DF2": 1.1, "RPBE": -3.5, "ωB97M-V": 1.3}, "spread_in_decades": 3.0}, {"celsius": 250, "log10_per_second": {"r²SCAN+rVV10": 6.7, "CCSD(T) on a cluster": 5.0, "HSE06-D3(BJ)": 5.4, "rev-vdW-DF2": 5.5, "RPBE": 2.9, "ωB97M-V": 5.7}, "spread_in_decades": 1.7}, {"celsius": 600, "log10_per_second": {"r²SCAN+rVV10": 8.6, "CCSD(T) on a cluster": 7.6, "HSE06-D3(BJ)": 7.8, "rev-vdW-DF2": 7.9, "RPBE": 6.3, "ωB97M-V": 8.0}, "spread_in_decades": 1.0}]}, {"of": "Backwards from the path's end over saddle 1. The molecule can desorb instead, so this doesn't rank gases by how readily they react.", "rates": [{"celsius": 25, "log10_per_second": {"r²SCAN+rVV10": -12.6, "CCSD(T) on a cluster": -17.6, "HSE06-D3(BJ)": -11.9, "rev-vdW-DF2": -12.0, "RPBE": null, "ωB97M-V": -16.3}, "spread_in_decades": 5.7}, {"celsius": 250, "log10_per_second": {"r²SCAN+rVV10": -2.9, "CCSD(T) on a cluster": -5.8, "HSE06-D3(BJ)": -2.5, "rev-vdW-DF2": -2.6, "RPBE": null, "ωB97M-V": -5.0}, "spread_in_decades": 3.3}, {"celsius": 600, "log10_per_second": {"r²SCAN+rVV10": 2.2, "CCSD(T) on a cluster": 0.4, "HSE06-D3(BJ)": 2.4, "rev-vdW-DF2": 2.4, "RPBE": null, "ωB97M-V": 0.9}, "spread_in_decades": 2.0}]}]}, "notes": ["Where two minima follow each other on the path, the saddle between them wasn't located. They can differ in conformation or in bonding.", "A separate search over sites and conformers found no product of this equation alone that lies more than 0.05 eV below this path's.", "HSE06-D3(BJ)'s values are less sure, since the program warned of saddle 2 (dispersion reference change)."], "states": {"about": "All of these are r²SCAN+rVV10's, unless a key names another method. An atom's number is its place in the cell, and a bonded neighbour is any atom within about 1.3 times the sum of the covalent radii, which at a saddle can be a mere contact. Energies count from the surface before the step, with any arriving gas far away. An imaginary wavenumber is from DFT's curvature along a direction that the optimiser's model gave, so its size is a lower limit. Stiff vibrations are the harmonic ones above 1300 cm⁻¹, of the atoms around the reacting bonds alone. Bader's charges are left out where their basins were doubtful, and on a slab with covalent bonds between like atoms, where their signs can mislead. Löwdin's are on another scale, and are too positive by the electrons that their orbitals miss, as their mean shows. A slab's gap and edges are those of the whole thin slab at its k-points, surface states and underside included, so they aren't the material's own. Those points omit Γ, so they can overstate even the slab's gap, and serve only to compare states. Where a molecule has no bound empty level, its LUMO is a state of its box. The dipole is the whole cell's, and is positive where its positive end is on top.", "in_order": [{"state": "the surface before the step", "is": "a minimum", "lengths_Å": {"Si49–Si48": 2.36}, "stiff_vibrations_per_cm": [2129, 3738, 3748, 3839], "bonded_neighbours_Å": {"Si48": "Si49 2.36, Si56 2.36, Si33 2.37, Si36 2.38", "Si49": "O82 1.63, O85 1.64, O80 1.64, Si48 2.36"}, "loewdin_charges_e": {"Si48": -0.09, "Si49": 1.49, "mean of all atoms": 0.04}, "gap_eV": {"r²SCAN+rVV10": 1.79, "HSE06-D3(BJ)": 2.23}, "band_edges_from_the_vacuum_eV": {"r²SCAN+rVV10": {"highest_filled": -5.3, "lowest_empty": -3.51}, "HSE06-D3(BJ)": {"highest_filled": -5.57, "lowest_empty": -3.34}}, "dipole_e_Å": 0.0}, {"state": "the first arriving gas", "is": "a molecule of H₂O", "lengths_Å": {"O88–H89": 0.96}, "stiff_vibrations_per_cm": [1642, 3811, 3913], "bonded_neighbours_Å": {"O88": "H89 0.96, H90 0.96", "H89": "O88 0.96"}, "loewdin_charges_e": {"O88": -0.73, "H89": 0.43, "mean of all atoms": 0.04}, "homo_lumo_gap_eV": {"r²SCAN+rVV10": 7.22, "HSE06-D3(BJ)": 7.97}}, {"state": "the second arriving gas", "is": "a molecule of NH₃", "lengths_Å": {"N91–H92": 1.01}, "stiff_vibrations_per_cm": [1670, 1671, 3475, 3593, 3593], "bonded_neighbours_Å": {"N91": "H93 1.01, H92 1.01, H94 1.01", "H92": "N91 1.01"}, "loewdin_charges_e": {"N91": -0.82, "H92": 0.33, "mean of all atoms": 0.04}, "homo_lumo_gap_eV": {"r²SCAN+rVV10": 6.23, "HSE06-D3(BJ)": 6.76}}, {"state": "the adsorbed complex", "is": "a minimum off the path, the lowest that was found with the gas whole, which may lie at another site", "energy_eV": -1.0, "lengths_Å": {"N91–H89": 1.74, "O88–H89": 1.0, "N91–H92": 1.02, "O88–H87": 1.62, "H92–O82": 2.1}, "bonded_neighbours_Å": {"O82": "H84 0.97, Si49 1.65", "H87": "O85 1.00", "O88": "H90 0.96, H89 1.00", "H89": "O88 1.00", "N91": "H94 1.01, H93 1.01, H92 1.02", "H92": "N91 1.02"}, "loewdin_charges_e": {"O82": -0.76, "H87": 0.39, "O88": -0.7, "H89": 0.38, "N91": -0.76, "H92": 0.33, "mean of all atoms": 0.04}, "gap_eV": {"r²SCAN+rVV10": 1.8, "HSE06-D3(BJ)": 2.24}, "dipole_e_Å": 0.51}, {"state": "the path's start", "is": "a minimum", "energy_eV": -0.88, "lengths_Å": {"Si49–O88": 3.72, "N91–H89": 1.75, "Si48–H92": 5.52, "O88–H89": 1.0, "N91–H92": 1.02, "Si49–Si48": 2.37}}, {"state": "intermediate 1", "is": "a minimum", "energy_eV": -0.5, "lengths_Å": {"Si49–O88": 2.01, "N91–H89": 1.57, "Si48–H92": 5.86, "O88–H89": 1.05, "N91–H92": 1.01, "Si49–Si48": 2.51}}, {"state": "saddle 1", "is": "a saddle", "energy_eV": -0.47, "lengths_Å": {"Si49–O88": 1.85, "N91–H89": 1.27, "Si48–H92": 5.64, "O88–H89": 1.23, "N91–H92": 1.02, "Si49–Si48": 2.61}, "angles_deg": {"H89–O88–Si49": 112, "Si48–Si49–O88": 174, "O88–H89–N91": 173, "H92–N91–H89": 108, "N91–H92–Si48": 97, "Si49–Si48–H92": 29}, "imaginary_wavenumber_per_cm": 356, "bonded_neighbours_Å": {"Si48": "Si56 2.36, Si33 2.38, Si36 2.40, Si49 2.61", "Si49": "O80 1.65, O82 1.66, O85 1.66, O88 1.85, Si48 2.61", "O88": "H90 0.96, H89 1.23, Si49 1.85", "H89": "O88 1.23, N91 1.27", "N91": "H94 1.01, H92 1.02, H93 1.02, H89 1.27", "H92": "N91 1.02"}, "loewdin_charges_e": {"Si48": -0.17, "Si49": 1.58, "O88": -0.7, "H89": 0.35, "N91": -0.61, "H92": 0.36, "mean of all atoms": 0.04}, "gap_eV": {"r²SCAN+rVV10": 1.6, "HSE06-D3(BJ)": 2.03}, "dipole_e_Å": 0.81}, {"state": "intermediate 2", "is": "a minimum", "energy_eV": -1.3, "lengths_Å": {"Si49–O88": 1.65, "N91–H89": 1.02, "Si48–H92": 5.43, "O88–H89": 2.23, "N91–H92": 1.03, "Si49–Si48": 4.14}, "bonded_neighbours_Å": {"Si48": "Si56 2.35, Si36 2.35, Si33 2.37", "Si49": "O82 1.62, O80 1.62, O85 1.63, O88 1.65", "O88": "H90 0.96, Si49 1.65", "H89": "N91 1.02", "N91": "H89 1.02, H94 1.02, H92 1.03, H93 1.07", "H92": "N91 1.03"}, "loewdin_charges_e": {"Si48": -0.28, "Si49": 1.84, "O88": -0.8, "H89": 0.39, "N91": -0.53, "H92": 0.36, "mean of all atoms": 0.04}, "gap_eV": {"r²SCAN+rVV10": 1.2, "HSE06-D3(BJ)": 1.61}, "dipole_e_Å": 0.66}, {"state": "intermediate 3", "is": "a minimum", "energy_eV": -1.18, "lengths_Å": {"Si49–O88": 1.64, "N91–H89": 1.03, "Si48–H92": 2.14, "O88–H89": 1.89, "N91–H92": 1.1, "Si49–Si48": 5.39}}, {"state": "saddle 2", "is": "a saddle", "energy_eV": -1.11, "lengths_Å": {"Si49–O88": 1.64, "N91–H89": 1.02, "Si48–H92": 1.81, "O88–H89": 2.08, "N91–H92": 1.34, "Si49–Si48": 5.53}, "angles_deg": {"H89–O88–Si49": 112, "Si48–Si49–O88": 74, "O88–H89–N91": 150, "H92–N91–H89": 112, "N91–H92–Si48": 166, "Si49–Si48–H92": 39}, "imaginary_wavenumber_per_cm": 919, "bonded_neighbours_Å": {"Si48": "H92 1.81, Si56 2.35, Si36 2.36, Si33 2.37", "Si49": "O82 1.62, O80 1.63, O85 1.63, O88 1.64", "O88": "H90 0.96, Si49 1.64", "H89": "N91 1.02", "N91": "H93 1.01, H94 1.02, H89 1.02, H92 1.34", "H92": "N91 1.34, Si48 1.81"}, "loewdin_charges_e": {"Si48": -0.17, "Si49": 1.85, "O88": -0.78, "H89": 0.35, "N91": -0.6, "H92": 0.16, "mean of all atoms": 0.04}, "gap_eV": {"r²SCAN+rVV10": 1.48, "HSE06-D3(BJ)": 1.93}, "dipole_e_Å": 0.53}, {"state": "the path's end", "is": "a minimum", "energy_eV": -1.76, "lengths_Å": {"Si49–O88": 1.63, "N91–H89": 1.02, "Si48–H92": 1.48, "O88–H89": 2.52, "N91–H92": 3.7, "Si49–Si48": 5.01}, "bonded_neighbours_Å": {"Si48": "H92 1.48, Si56 2.34, Si36 2.35, Si33 2.36", "Si49": "O80 1.63, O85 1.63, O88 1.63, O82 1.63", "O88": "H90 0.96, Si49 1.63", "H89": "N91 1.02", "N91": "H94 1.01, H89 1.02, H93 1.02", "H92": "Si48 1.48"}, "loewdin_charges_e": {"Si48": 0.12, "Si49": 1.85, "O88": -0.78, "H89": 0.31, "N91": -0.79, "H92": -0.05, "mean of all atoms": 0.04}, "gap_eV": {"r²SCAN+rVV10": 1.83, "HSE06-D3(BJ)": 2.27}, "dipole_e_Å": 0.26}, {"state": "the surface after the step", "is": "a minimum", "lengths_Å": {"Si48–H92": 1.48}, "stiff_vibrations_per_cm": [2161, 2203], "bonded_neighbours_Å": {"Si48": "H92 1.48, Si56 2.34, Si36 2.35, Si33 2.36", "H92": "Si48 1.48"}, "loewdin_charges_e": {"Si48": 0.13, "H92": -0.06, "mean of all atoms": 0.04}, "gap_eV": {"r²SCAN+rVV10": 1.83, "HSE06-D3(BJ)": 2.27}, "band_edges_from_the_vacuum_eV": {"r²SCAN+rVV10": {"highest_filled": -5.27, "lowest_empty": -3.44}, "HSE06-D3(BJ)": {"highest_filled": -5.52, "lowest_empty": -3.24}}, "dipole_e_Å": 0.03}, {"state": "the first leaving gas", "is": "a molecule of NH₃", "lengths_Å": {"N91–H89": 1.01}, "stiff_vibrations_per_cm": [1668, 1669, 3474, 3592, 3592], "bonded_neighbours_Å": {"H89": "N91 1.01", "N91": "H89 1.01, H94 1.01, H93 1.01"}, "loewdin_charges_e": {"H89": 0.33, "N91": -0.82, "mean of all atoms": 0.04}, "homo_lumo_gap_eV": {"r²SCAN+rVV10": 6.23, "HSE06-D3(BJ)": 6.76}}, {"state": "the second leaving gas", "is": "a molecule of SiH₄O₄", "lengths_Å": {"Si49–O88": 1.63}, "stiff_vibrations_per_cm": [3884, 3885, 3887, 3888], "bonded_neighbours_Å": {"Si49": "O85 1.63, O88 1.63, O82 1.63, O80 1.63", "O88": "H90 0.96, Si49 1.63"}, "loewdin_charges_e": {"Si49": 1.87, "O88": -0.79, "mean of all atoms": 0.05}, "homo_lumo_gap_eV": {"r²SCAN+rVV10": 7.24, "HSE06-D3(BJ)": 7.96}}]}, "structures": {"about": "Positions in Å of the reacting groups and the atoms that hold them, with the vacuum along +z. The minima and saddles are r²SCAN+rVV10's. The slab is periodic in its plane, so two bonded atoms may be printed a cell apart.", "the path's start": "Si33 -0.06 5.42 12.48; Si36 2.76 2.83 12.38; Si48 1.31 4.03 13.84; Si49 1.47 5.26 15.86; Si56 0.43 2.12 14.93; O80 -0.10 5.24 16.23; H81 -0.45 5.65 17.07; O82 2.38 4.52 17.02; H84 3.10 3.96 16.74; O85 1.89 6.86 15.88; H87 2.83 7.03 15.81; O88 -0.92 6.30 18.51; H89 -0.02 6.58 18.83; H90 -1.20 5.59 19.10; N91 1.67 7.03 18.95; H92 2.25 6.21 18.83; H93 1.79 7.59 18.11; H94 2.03 7.56 19.74", "saddle 1": "Si33 -0.02 5.38 12.52; Si36 2.71 2.86 12.42; Si48 1.35 4.08 13.97; Si49 1.36 5.34 16.26; Si56 0.43 2.13 14.93; O80 -0.25 5.00 16.19; H81 -0.78 5.42 16.87; O82 2.43 4.32 17.01; H84 2.86 3.69 16.42; O85 1.81 6.83 15.67; H87 2.00 6.82 14.73; O88 1.20 6.18 17.90; H89 1.79 7.26 17.93; H90 1.57 5.60 18.57; N91 2.37 8.38 17.79; H92 3.24 8.23 17.29; H93 1.78 8.93 17.17; H94 2.55 8.92 18.63", "saddle 2": "Si33 0.00 5.38 12.48; Si36 2.72 2.80 12.34; Si48 1.43 4.08 13.85; Si49 3.73 3.34 18.83; Si56 0.46 2.21 14.89; O80 3.48 3.31 20.43; H81 3.82 2.55 20.91; O82 4.93 2.28 18.56; H84 5.29 2.19 17.67; O85 2.39 3.06 17.94; H87 2.20 2.17 17.66; O88 4.04 4.90 18.40; H89 2.68 5.61 17.00; H90 4.67 5.38 18.95; N91 1.76 5.57 16.57; H92 1.80 4.98 15.37; H93 1.18 4.98 17.15; H94 1.36 6.50 16.49", "the path's end": "Si33 -0.03 5.44 12.44; Si36 2.75 2.75 12.27; Si48 1.33 3.97 13.69; Si49 2.99 4.69 18.36; Si56 0.47 2.17 14.92; O80 2.61 5.02 19.91; H81 2.39 4.27 20.47; O82 3.34 3.09 18.34; H84 3.69 2.73 17.52; O85 1.82 5.07 17.30; H87 1.20 4.37 17.06; O88 4.21 5.68 17.91; H89 3.49 7.80 16.75; H90 4.90 5.83 18.55; N91 2.58 8.01 16.34; H92 2.13 4.75 14.66; H93 2.03 7.17 16.49; H94 2.16 8.73 16.93"}, "run_times": ["relaxations with the learned potential PET-MAD and D3(BJ), 2 runs (81 to 87 atoms): 64 to 280 s each on 8 vCPUs (AMD EPYC).", "r²SCAN+rVV10 relaxation, with the learned potential PET-MAD choosing the steps, 20 runs (81 to 94 atoms): 27 to 214 s each on 16 vCPUs (AMD EPYC, AMD EPYC 9755, Intel Xeon, Intel Xeon 6975P-C, Intel Xeon Platinum 8488C).", "r²SCAN+rVV10 single point, with a search for lower electronic states, 27 runs (81 to 94 atoms): 47 to 170 s each on 16 vCPUs (AMD EPYC, AMD EPYC 9755, Intel Xeon, Intel Xeon 6975P-C).", "search for the lowest product with the learned potential PET-MAD and D3(BJ), 4 runs (84 to 94 atoms): 170 to 268 s each on 16 vCPUs (AMD EPYC).", "r²SCAN+rVV10 relaxation of a molecule in the DFT code, with the learned potential PET-MAD choosing the steps, 6 runs (3 to 9 atoms): 9 to 33 s each on 8 vCPUs (AMD EPYC, Intel Xeon).", "r²SCAN+rVV10 single point of a molecule in the DFT code, with a search for lower electronic states, 6 runs (3 to 9 atoms): 13 to 51 s each on 8 vCPUs (AMD EPYC, Intel Xeon).", "search for the step's paths with the learned potential PET-MAD and D3(BJ) (94 atoms): 5,325 s on 16 vCPUs (Intel Xeon).", "starts for a second search with the learned potential PET-MAD and D3(BJ) (94 atoms): 359 s on 8 vCPUs (AMD EPYC).", "searches for saddles and their ends with a learned potential, and not DFT (94 atoms): 414 s on one shared H100.", "single points on a second search's paths with the learned potential PET-MAD and D3(BJ) (94 atoms): 216 s on 4 vCPUs (Intel Xeon).", "r²SCAN+rVV10 search for saddles and their ends in the DFT code, with the learned potential PET-MAD choosing the steps (94 atoms): 1,365 s on 16 vCPUs (AMD EPYC).", "first guesses at the step's saddles with the learned potential PET-MAD and D3(BJ) (90 atoms): 346 s on 16 vCPUs (AMD EPYC).", "relaxations with a learned potential, and not DFT (81 atoms): 18 s on one shared H100.", "checks of the proposed structures with the learned potential PET-MAD and D3(BJ) (90 atoms): 53 s on 8 vCPUs (AMD EPYC).", "rev-vdW-DF2 single point of a molecule in the DFT code, with a search for lower electronic states, 4 runs (3 to 9 atoms): 9 to 15 s each on 8 vCPUs (AMD EPYC).", "RPBE single point of a molecule in the DFT code, with a search for lower electronic states, 4 runs (3 to 9 atoms): 6 to 11 s each on 8 vCPUs (AMD EPYC).", "HSE06-D3(BJ) single point of a molecule in the DFT code, with a search for lower electronic states, 4 runs (3 to 9 atoms): 11 to 20 s each on 8 vCPUs (AMD EPYC).", "ωB97M-V single point of a molecule in the DFT code, with a search for lower electronic states, 4 runs (3 to 9 atoms): 30 to 53 s each on 8 vCPUs (AMD EPYC).", "rev-vdW-DF2 single point, with a search for lower electronic states (87 atoms): 49 s on 16 vCPUs (Intel Xeon).", "RPBE single point, with a search for lower electronic states (87 atoms): 104 s on 16 vCPUs (Intel Xeon).", "HSE06-D3(BJ) single point, with a search for lower electronic states (87 atoms): 331 s on 16 vCPUs (Intel Xeon).", "ωB97M-V single point, with a search for lower electronic states (87 atoms): 2,728 s on 16 vCPUs (Intel Xeon).", "rev-vdW-DF2 single points on 6 structures in the DFT code, with a search for lower electronic states (94 atoms): 561 s on 16 vCPUs (Intel Xeon).", "RPBE single points on 6 structures in the DFT code, with a search for lower electronic states (94 atoms): 312 s on 16 vCPUs (AMD EPYC).", "HSE06-D3(BJ) single points on 6 structures in the DFT code, with a search for lower electronic states (94 atoms): 2,924 s on 16 vCPUs (Intel Xeon).", "ωB97M-V single points on 6 structures in the DFT code, with a search for lower electronic states (94 atoms): 6,431 s on 16 vCPUs (AMD EPYC).", "r²SCAN+rVV10 force constants by finite differences in the DFT code, 7 runs (81 to 94 atoms): 369 to 2,495 s each on 16 vCPUs (AMD EPYC, Intel Xeon).", "r²SCAN+rVV10 force constants by finite differences in the DFT code, 4 runs (3 to 9 atoms): 32 to 176 s each on 8 vCPUs (AMD EPYC).", "search for adsorbed complexes with the learned potential PET-MAD and D3(BJ), 2 runs (94 atoms): 834 to 1,244 s each on 16 vCPUs (AMD EPYC, Intel Xeon).", "single points of a molecule or a capped cluster in HSE06-D3(BJ), ωB97M-V, r²SCAN+rVV10, in a triple-zeta basis, in the DFT code, 11 runs (3 to 27 atoms): 2 to 72 s each on 8 vCPUs (AMD EPYC, AMD EPYC 9755, Intel Xeon).", "CCSD(T) of a molecule or a capped cluster in a triple-zeta basis, with MP2 in a quadruple-zeta one, in the DFT code (20 atoms): 126 s on 16 vCPUs (Intel Xeon 6975P-C).", "CCSD(T) of a molecule or a capped cluster in a triple-zeta basis, with MP2 in a quadruple-zeta one, in the DFT code, 5 runs (3 to 14 atoms): 3 to 34 s each on 8 vCPUs (AMD EPYC).", "CCSD(T) of a molecule or a capped cluster in a triple-zeta basis, with MP2 in a quadruple-zeta one, in the DFT code, 5 runs (27 atoms): 90 to 342 s each on 32 vCPUs (AMD EPYC, Intel Xeon)."]}